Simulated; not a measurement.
{"formula": "AlPO4", "space_group": "P6_3mc", "property": "band gap", "method": {"name": "HSE06, without phonons or spin–orbit coupling, but for the values that name the coupling", "program": "dft"}, "caution": "The crystal's structure or ground state is in some doubt; see the notes after the results.", "values": {"band_gap_eV": 7.13, "gap_type": "direct", "valence_top_at": "Γ", "conduction_bottom_at": "Γ", "least_direct_gap_eV": 7.13, "band_gap_with_spin_orbit_eV": 7.12}, "measured": ["Measured on AlPO4 (phase not stated): optical gap 8.1 eV."], "structure": {"cell": {"a": 5.299, "c": 8.641}, "sites": [["Al", "2b", "1/3", "2/3", 0], ["P", "2b", "1/3", "2/3", 0.3753], ["O", "2b", "1/3", "2/3", 0.1996], ["O", "6c", 0.4893, 0.5107, 0.4339]], "relaxed_in": "r²SCAN", "starting_structure": "a calculated one from the Materials Project"}, "ground_state": {"method": "r²SCAN", "program": "dft", "energy_above_hull_meV_per_atom": 25, "band_gap_eV": 6.05, "magnetic_order": "none"}, "notes_on_the_results": {"notes": ["The gap with spin–orbit coupling is HSE06's, less the 0.01 eV that the coupling takes from the gap in r²SCAN on this structure.", "The remaining notes are on the crystal's structure and ground state.", "The crystal lies 25 meV per atom above another structure of this formula, a measured one (COD 9010367) in space group P3_121."], "on_the_method": {"known_error": "In our tests on 19 crystals other than halides to which it gave over 6 eV, HSE06 missed the measured gap, mostly an edge of absorption, by 0.65 eV on average, and was usually too narrow."}}, "run_times": {"this_property": ["HSE06 single point with band energies (12 atoms, 48 k-points, bands at 4 k-points): 15 s on 16 vCPUs (AMD EPYC).", "r²SCAN+SOC single point with band energies (12 atoms, 75 k-points, with a search for the band edges over many further k-points): 17 s on 16 vCPUs (AMD EPYC).", "Together these used 8.5 vCPU-minutes.", "Of these, the runs added for a study of the band edges with spin–orbit coupling (methods run: r²SCAN+SOC) used 4.5 vCPU-minutes.", "A calculation may also rest on runs that weren't added for it."]}}